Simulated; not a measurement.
{"formula": "KCuCrF6", "space_group": "P2_1/c", "property": "magnetic ground state among collinear orders", "method": {"name": "r²SCAN+U (U = 1 eV on Cr)", "program": "dft", "known_error": "On oxides and halides with a U in our tests, it told rightly whether a magnet has a net moment or is an antiferromagnet in 158 of 184, missed measured ordered moments by 0.3 μB on average, and gave an order to 10 of 11 that really have none. Its competing phases and elements may have used any of our builds. Put on one zero, their energies agreed within 0.13 meV per atom in nine of ten, but about one magnetic run in fifty ended in another state."}, "notes": ["The moments are spins alone, and a site's is that within a sphere whose radius is about 0.4 of its atom's shortest bond.", "A label such as Cr1 counts that element's sites, in the structure's order."], "caution": "Some of these results are doubtful; see the notes after them.", "values": {"magnetic_order": "antiferromagnetic", "kind_of_order_is_decided_in_this_method": true, "net_moment_μB_per_formula_unit": 0.0, "site_moments_μB": {"Cu": [0.76, -0.76], "Cr1": [2.38, -2.38], "Cr2": [2.38, -2.38], "F4": [0.11, -0.11, 0.0], "F6": [0.04, -0.04]}, "list_of_orders": [{"order": "spins opposed in half of the Cu–Cu pairs at 3.37 Å, all of the Cr2–Cu pairs at 3.37 Å, half of the Cr1–Cu pairs at 3.45 Å, all at 3.62 Å, half of the Cr1–Cr2 pairs at 3.64 Å and 3/4 of the Cr2–Cu pairs at 6.24 Å", "energy_meV_per_magnetic_atom": -14.8}, {"order": "the ground state's order (spins opposed in half of the Cu–Cu pairs at 3.37 Å, all of the Cr2–Cu pairs at 3.37 Å, half of the Cr1–Cu pairs at 3.45 Å, all at 3.62 Å, half of the Cr1–Cr2 pairs at 3.64 Å and 1/4 of the Cr2–Cu pairs at 6.24 Å)", "energy_meV_per_magnetic_atom": -14.8}, {"order": "spins opposed in half of the Cu–Cu pairs at 3.37 Å, all of the Cr2–Cu pairs at 3.37 Å, all of the Cr1–Cu pairs at 3.45 Å, half at 3.62 Å, none of the Cr1–Cr2 pairs at 3.64 Å and 3/4 of the Cr2–Cu pairs at 6.24 Å", "energy_meV_per_magnetic_atom": -13.6}, {"order": "Cr opposed to Cu (spins opposed in none of the Cu–Cu pairs at 3.37 Å, all of the Cr2–Cu pairs at 3.37 Å, all of the Cr1–Cu pairs at 3.45 Å, all at 3.62 Å, none of the Cr1–Cr2 pairs at 3.64 Å and all of the Cr2–Cu pairs at 6.24 Å)", "energy_meV_per_magnetic_atom": -13.3}, {"order": "spins opposed in half of the Cu–Cu pairs at 3.37 Å, half of the Cr2–Cu pairs at 3.37 Å, half of the Cr1–Cu pairs at 3.45 Å, half at 3.62 Å, all of the Cr1–Cr2 pairs at 3.64 Å and half of the Cr2–Cu pairs at 6.24 Å", "energy_meV_per_magnetic_atom": -9.6}, {"order": "parallel spins", "energy_meV_per_magnetic_atom": 0}]}, "structure": {"cell": {"a": 7.285, "b": 9.916, "c": 6.717, "beta": 93.4}, "sites": [["K", "4e", 0.2424, 0.1139, 0.4987], ["Cu", "4e", 0.2525, 0.7349, 0.8227], ["Cr", "2a", 0, 0, 0], ["Cr", "2b", 0.5, 0, 0], ["F", "4e", 0.0254, 0.1683, 0.1312], ["F", "4e", 0.0745, 0.5869, 0.7448], ["F", "4e", 0.2456, 0.0188, 0.9127], ["F", "4e", 0.2442, 0.6676, 0.083], ["F", "4e", 0.4432, 0.5583, 0.7572], ["F", "4e", 0.4916, 0.6816, 0.4047]], "relaxed_in": "r²SCAN+U (U = 1 eV on Cr)", "starting_structure": "a measured one from the Crystallography Open Database"}, "ground_state": {"method": "r²SCAN+U", "program": "dft", "energy_above_hull_meV_per_atom": 0}, "notes_on_the_results": {"notes": ["By their coarse meshes of k-points, the list's energies can be several meV off.", "Spins are opposed in all of the Cr2–Cu pairs at 3.37 Å and in half of the Cu–Cu pairs at 3.37 Å. The pairs that F bridges at over 140° are Cr–F–Cr at 3.64 Å (143°), half opposed.", "This is the lowest state found from 37 collinear starts. The list's distances and energies, per Cu or Cr atom, are from rougher runs with fewer k-points, on the structure relaxed from parallel spins. With the two compared states relaxed and with the full k-points, this state lies 15.8 meV per Cu or Cr atom below parallel spins. The order that is lowest in the list has no final run to set against this one, so the pattern of the opposed spins is in doubt. The list leaves out further states, from −11.0 up.", "In its magnetic order, a distortion shifts atoms by up to 0.02 Å, which is averaged out in the structure that is given. Before that averaging, half of Cu has 6 F (4 at 1.88 to 1.99 and 2 at 2.29 to 2.30 Å) and half has 6 F at 1.87 to 2.30 Å.", "The crystal has moments on Cu, which has no U, and in our tests on such compounds the gap in r²SCAN+U was typically a third of HSE06's."]}}